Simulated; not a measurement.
{"formula": "Cs3PaNp2Se6", "space_group": "C2/m", "property": "electric field gradients and quadrupole couplings", "method": {"name": "r²SCAN+rVV10", "program": "dft", "known_error": "In our tests on 74 crystals, none a known magnet or with a U, 83 quadrupole couplings lay typically 10% from the measured ones, but small ones can be far off, and in four salts with nearly degenerate d orbitals Fe's Mössbauer splittings were mostly 1.6 to 3 times too large."}, "notes": ["The gradients are for atoms at rest. Vzz is the tensor's principal value of largest size. A coupling is the size of eQVzz/h, for the isotope's tabulated quadrupole moment Q (Stone, IAEA, INDC(NDS)-0833, 2021). A site's number counts its element's sites in the structure's order.", "Spin–orbit coupling is left out, which can move the gradients at and beside Pa and Np. In our tests it moved some heavy elements' by next to nothing, and Bi's in Bi₂Se₃ by over half.", "The gradients are those of the magnetic state, whose order, uneven filling of the orbitals or slight distortion can give a site a gradient or an asymmetry that the structure's symmetry forbids. Where it makes a site's atoms differ, the largest is given. An NQR line leaves out the hyperfine field of that order, which would split it.", "The remaining notes are on the crystal's structure and ground state.", "Few compounds of Pa have been made, so a missing competing phase is likelier than usual.", "A partly filled 5f shell has several states in r²SCAN, and a calculation can end in one that is up to 0.1 eV per atom above the lowest, with another gap and another ranking of the magnetic orders.", "The ground state's moments on protactinium and neptunium are the spins alone, without the orbital moments that spin–orbit coupling brings. The real moments on protactinium and neptunium, and their order, may be quite different, or they may vanish.", "r²SCAN puts the filled 5f levels of protactinium and neptunium too high and the empty ones too low, which can close a gap.", "r²SCAN+rVV10 can give a metal moments that are too large, or that the real one lacks, and can choose the wrong order."], "caution": "Some of these results are doubtful; see the notes after them.", "structure": {"cell": {"a": 7.444, "b": 12.879, "c": 8.719, "beta": 106.41}, "sites": [["Cs", "2a", 0, 0, 0], ["Cs", "4g", 0, 0.3317, 0], ["Pa", "2d", 0, 0.5, 0.5], ["Np", "4h", 0, 0.1678, 0.5], ["Se", "4i", 0.2368, 0, 0.6917], ["Se", "8j", 0.2288, 0.3364, 0.6916]], "relaxed_in": "r²SCAN+rVV10", "starting_structure": "a calculated one from the Alexandria database"}, "values": {"sites": {"Cs1": {"Vzz_1e21_V_per_m2": -13.5, "asymmetry": 0.03, "Vzz_axis": "at 42° to its shortest bond (to Se)", "isotope": "133Cs", "quadrupole_coupling_size_MHz": 1.12, "highest_NQR_line_MHz": 0.239}, "Cs2": {"Vzz_1e21_V_per_m2": -13.4, "asymmetry": 0.01, "Vzz_axis": "at 42° to its shortest bond (to Se)", "isotope": "133Cs", "quadrupole_coupling_size_MHz": 1.11, "highest_NQR_line_MHz": 0.238}, "Pa": {"Vzz_1e21_V_per_m2": null}, "Np": {"Vzz_1e21_V_per_m2": null}, "Se1": {"Vzz_1e21_V_per_m2": -1.41, "asymmetry": 0.35}, "Se2": {"Vzz_1e21_V_per_m2": 0.71, "asymmetry": 0.99}}}, "ground_state": {"method": "r²SCAN+rVV10", "program": "dft", "energy_above_hull_meV_per_atom": 5, "magnetic_order": "antiferromagnetic"}, "notes_on_the_results": {"notes": ["In 10²¹ V/m², Vzz comes out as +4.48 (asymmetry 0.16) at Pa and +9.57 (asymmetry 0.20) at Np. That isn't given as a value, since the f shell may be partly filled, and this calculation can't be relied on for which of its orbitals are filled.", "At Se1 and Se2, a coarser mesh of k-points may change the gradient by up to a quarter, or by 0.04 × 10²¹ V/m² where it is small.", "Where the asymmetry is near 1, Vzz's sign and axis say little."]}, "run_times": {"this_property": ["r²SCAN+rVV10 single point with electric field gradients, with its SCF unconverged, 2 runs (24 atoms, spin-polarised): 12 min (147 k-points) and 22 min (252 k-points) on 16 vCPUs (Intel Xeon).", "r²SCAN+rVV10 single point with electric field gradients, 2 runs (24 atoms, spin-polarised): 52 min (252 k-points) and 56 min (147 k-points) on 32 vCPUs (Intel Xeon).", "Together these used 67 vCPU-hours."]}}